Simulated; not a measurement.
{"formula": "V2O3", "space_group": "P2_1/c", "property": "refractive index and optical absorption", "method": {"name": "r²SCAN+U by independent particles, moved to HSE06's gap, without excitons, local fields, phonons or spin–orbit coupling", "program": "dft", "known_error": "We have no test on magnets, and in our tests on 54 other crystals with direct gaps over 1.2 eV, it missed the refractive index measured below the gap by 3% on average."}, "notes": ["HSE06 can hold up moments and open a false gap in a compound that is really a metal, as many with one d electron or a mixed valence are.", "The onsets share the error of HSE06's gap. In our tests on seven magnetic oxides of Ti or V, HSE06's gap was 0.9 to 2.2 eV wider than the measured one.", "Coordinates of k are in the reciprocal axes of the conventional cell.", "The remaining notes are on the crystal's structure and ground state.", "In our tests on oxides, the gap in r²SCAN with a U missed measured ones by 0.5 eV on average, and was about as often too wide as too narrow.", "r²SCAN+U can choose the wrong magnetic order, or give one to a crystal that really has none."], "caution": "Some of these results are doubtful; see the notes after them.", "structure": {"cell": {"a": 3.69, "b": 11.855, "c": 5.369, "beta": 108.01}, "sites": [["V", "4e", 0.1135, 0.1598, 0.1727], ["V", "4e", 0.3397, 0.0507, 0.7122], ["O", "4e", 0.1751, 0.5051, 0.818], ["O", "4e", 0.1814, 0.1932, 0.5425], ["O", "4e", 0.4283, 0.6093, 0.4139]], "relaxed_in": "r²SCAN+U (U = 1 eV on V)", "starting_structure": "a calculated one from the Materials Project"}, "values": {"refractive_index_at_long_wavelengths": 2.38, "electronic_permittivity": 5.68, "refractive_index_at_589_nm": 2.71, "refractive_index_at_589_nm_by_polarisation": {"at 30° from c": 2.52, "along b": 2.64, "at 12° from a": 2.96}, "birefringence_at_long_wavelengths": 0.237, "birefringence_at_589_nm": 0.435, "abbe_number": null, "onset_of_direct_absorption_at_1_per_μm_eV": 2.38, "onset_above_band_gap_eV": 0.04, "onset_of_direct_absorption_at_10_per_μm_eV": 2.47, "direct_absorption_at_589_nm_per_μm": 0, "efficiency_of_an_ideal_solar_cell_0.5_μm_thick_by_direct_absorption_percent": 14.6}, "ground_state": {"method": "r²SCAN+U", "program": "dft", "energy_above_hull_meV_per_atom": 99, "magnetic_order": "antiferromagnetic", "kind_of_order_is_decided_in_this_method": false}, "notes_on_the_results": {"notes": ["Every transition is moved up by 1.33 eV, which makes the least direct gap 2.38 eV, as in HSE06. The band gap in HSE06 is 2.34 eV, and without phonons nothing is absorbed between the two.", "The transition across r²SCAN+U's least direct gap, at a point near k = (0.5, 0, −0.17), is weak: its Kane energy 2|p|²/m is 0.02 eV, as a mean over polarisations. No transition at that point up to 3.0 eV higher has a mean Kane energy of 1 eV. But absorption is strong just above that gap, so the transition across the least direct gap doesn't describe the edge.", "The polarisations' onsets lie close together: their spread, from where one reaches 1 per μm to where all do, is 0.01 eV.", "Up to 9 eV, the mean ε₂, smoothed by 0.1 eV, has peaks of 4.6 at 2.6 eV and 4.5 at 3.1 eV.", "The mean index rises by 0.6358 from 656 to 486 nm, for an Abbe number of 2.7, which doesn't count, since the crystal absorbs at or near those wavelengths.", "Sunlight (AM1.5G) offers 8.4 mA/cm² above the band gap of 2.34 eV, of which a film 500 nm thick on a mirror, with no reflection at its front, absorbs 7.8. With only the radiative loss of a perfect absorber with that gap, a film's efficiency would be 14.6%. That is as uncertain as the absorption near the edge.", "The shift exceeds the gap that it corrects, so the strength of the absorption near the edge is uncertain. Where that absorption is strong, the index is uncertain too, even at long wavelengths. In a magnet one shift for all transitions is crude, and those within an ion's own shell, which colour many such crystals, are missing.", "The remaining notes are on the crystal's structure and ground state.", "The crystal lies 99 meV per atom above another structure of this formula, a measured one (COD 1532125) in space group C2/c."]}, "run_times": {"this_property": ["HSE06 single point with band energies (20 atoms, 30 k-points, bands at 9 k-points, spin-polarised): 68 s on 16 vCPUs (AMD EPYC).", "r²SCAN+U single point with independent-particle optics (20 atoms, 176 k-points, 181 bands, k·p interpolation between the k-points, spin-polarised): 3.6 min on 16 vCPUs (Intel Xeon).", "r²SCAN+U single point with independent-particle optics (20 atoms, 176 k-points, 1 k-point for the optics, 65 empty bands, spin-polarised): 1.8 min on 16 vCPUs (Intel Xeon).", "Together these used 1.8 vCPU-hours."]}}